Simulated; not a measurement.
{"formula": "YZr9O20", "space_group": "P1", "property": "electric field gradients and quadrupole couplings", "method": {"name": "r²SCAN", "program": "dft", "known_error": "In our tests on 74 crystals, none a known magnet or with a U, 83 quadrupole couplings lay typically 10% from the measured ones, but small ones can be far off, and in four salts with nearly degenerate d orbitals Fe's Mössbauer splittings were mostly 1.6 to 3 times too large."}, "notes": ["The gradients are for atoms at rest. Vzz is the tensor's principal value of largest size. A coupling is the size of eQVzz/h, for the isotope's tabulated quadrupole moment Q (Stone, IAEA, INDC(NDS)-0833, 2021). A site's number counts its element's sites in the structure's order.", "The gradients are those of the magnetic state, whose order, uneven filling of the orbitals or slight distortion can give a site a gradient or an asymmetry that the structure's symmetry forbids. Where it makes a site's atoms differ, the largest is given. An NQR line leaves out the hyperfine field of that order, which would split it.", "The remaining notes are on the crystal's structure and ground state.", "Where the moments lie on non-metals, the gap in r²SCAN can be far narrower than a hybrid functional's.", "r²SCAN can choose the wrong magnetic order, or give one to a crystal that really has none."], "caution": "Some of these results are doubtful; see the notes after them.", "structure": {"cell": {"a": 6.464, "b": 7.267, "c": 8.12, "alpha": 76.77, "beta": 74.65, "gamma": 72.62}, "sites": [["Y", "1a", -0.0026, 0.0008, -0.0001], ["Zr", "1a", 0.1858, 0.3116, 0.6185], ["Zr", "1a", 0.2112, 0.7898, 0.6089], ["Zr", "1a", 0.3905, 0.6051, 0.2002], ["Zr", "1a", 0.4045, 0.0936, 0.1816], ["Zr", "1a", 0.601, 0.3941, 0.7995], ["Zr", "1a", 0.6006, 0.9007, 0.7898], ["Zr", "1a", 0.7851, 0.7031, 0.4004], ["Zr", "1a", 0.8134, 0.1934, 0.3972], ["Zr", "1a", 0.9775, 0.5065, 1.0006], ["O", "1a", 0.0204, 0.6669, 0.1707], ["O", "1a", 0.0776, 0.2283, 0.1443], ["O", "1a", 0.1198, 0.0687, 0.4626], ["O", "1a", 0.2014, 0.6027, 0.4557], ["O", "1a", 0.2366, 0.4705, 0.7799], ["O", "1a", 0.284, 0.0172, 0.7378], ["O", "1a", 0.3276, 0.8816, 0.0677], ["O", "1a", 0.411, 0.4016, 0.0518], ["O", "1a", 0.36, 0.2516, 0.3768], ["O", "1a", 0.4822, 0.8139, 0.3391], ["O", "1a", 0.5268, 0.679, 0.6587], ["O", "1a", 0.5765, 0.228, 0.6266], ["O", "1a", 0.623, 0.0831, 0.9413], ["O", "1a", 0.6684, 0.6289, 0.9438], ["O", "1a", 0.6975, 0.4669, 0.2626], ["O", "1a", 0.7512, 0.0328, 0.2465], ["O", "1a", 0.8262, 0.8791, 0.553], ["O", "1a", 0.8826, 0.4208, 0.5333], ["O", "1a", 0.9184, 0.3029, 0.8509], ["O", "1a", 0.9801, 0.8017, 0.8341]], "relaxed_in": "r²SCAN", "starting_structure": "a calculated one from the Materials Project"}, "values": {"sites": {"Y": {"Vzz_1e21_V_per_m2": 3.4, "asymmetry": 0.78}, "Zr1": {"Vzz_1e21_V_per_m2": 8.26, "asymmetry": 0.96, "isotope": "91Zr", "quadrupole_coupling_size_MHz": 35.2, "highest_NQR_line_MHz": 9.37}, "Zr2": {"Vzz_1e21_V_per_m2": -5.74, "asymmetry": 0.63, "isotope": "91Zr", "quadrupole_coupling_size_MHz": 24.4, "highest_NQR_line_MHz": 6.87}, "Zr3": {"Vzz_1e21_V_per_m2": 7.24, "asymmetry": 0.45, "isotope": "91Zr", "quadrupole_coupling_size_MHz": 30.8, "highest_NQR_line_MHz": 8.92}, "Zr4": {"Vzz_1e21_V_per_m2": 6.85, "asymmetry": 0.82, "isotope": "91Zr", "quadrupole_coupling_size_MHz": 29.2, "highest_NQR_line_MHz": 7.95}, "Zr5": {"Vzz_1e21_V_per_m2": -5.16, "asymmetry": 0.56, "isotope": "91Zr", "quadrupole_coupling_size_MHz": 22.0, "highest_NQR_line_MHz": 6.25}, "Zr6": {"Vzz_1e21_V_per_m2": 5.7, "asymmetry": 0.07, "isotope": "91Zr", "quadrupole_coupling_size_MHz": 24.3, "highest_NQR_line_MHz": 7.27}, "Zr7": {"Vzz_1e21_V_per_m2": 7.23, "asymmetry": 0.37, "isotope": "91Zr", "quadrupole_coupling_size_MHz": 30.7, "highest_NQR_line_MHz": 8.99}, "Zr8": {"Vzz_1e21_V_per_m2": 6.62, "asymmetry": 0.23, "isotope": "91Zr", "quadrupole_coupling_size_MHz": 28.2, "highest_NQR_line_MHz": 8.37}, "Zr9": {"Vzz_1e21_V_per_m2": 6.51, "asymmetry": 0.81, "isotope": "91Zr", "quadrupole_coupling_size_MHz": 27.7, "highest_NQR_line_MHz": 7.57}, "O1": {"Vzz_1e21_V_per_m2": 1.46, "asymmetry": 0.69, "Vzz_axis": "at 68° to its shortest bond (to Zr)", "isotope": "17O", "quadrupole_coupling_size_MHz": 0.903, "highest_NQR_line_MHz": 0.251}, "O2": {"Vzz_1e21_V_per_m2": -1.29, "asymmetry": 0.78, "Vzz_axis": "at 69° to its shortest bond (to Zr)", "isotope": "17O", "quadrupole_coupling_size_MHz": 0.797, "highest_NQR_line_MHz": 0.218}, "O3": {"Vzz_1e21_V_per_m2": 7.89, "asymmetry": 0.03, "Vzz_axis": "towards a neighbouring O", "isotope": "17O", "quadrupole_coupling_size_MHz": 4.88, "highest_NQR_line_MHz": 1.46}, "O4": {"Vzz_1e21_V_per_m2": -1.78, "asymmetry": 0.77, "Vzz_axis": "at 39° to its shortest bond (to Zr)", "isotope": "17O", "quadrupole_coupling_size_MHz": 1.1, "highest_NQR_line_MHz": 0.302}, "O5": {"Vzz_1e21_V_per_m2": 0.64, "asymmetry": 0.61, "Vzz_axis": "at 66° to its shortest bond (to Zr)", "isotope": "17O", "quadrupole_coupling_size_MHz": 0.399, "highest_NQR_line_MHz": 0.112}, "O6": {"Vzz_1e21_V_per_m2": -1.33, "asymmetry": 0.72, "Vzz_axis": "at 80° to its shortest bond (to Zr)", "isotope": "17O", "quadrupole_coupling_size_MHz": 0.823, "highest_NQR_line_MHz": 0.228}, "O7": {"Vzz_1e21_V_per_m2": -2.26, "asymmetry": 0.24, "Vzz_axis": "towards a neighbouring Y", "isotope": "17O", "quadrupole_coupling_size_MHz": 1.4, "highest_NQR_line_MHz": 0.414}, "O8": {"Vzz_1e21_V_per_m2": -1.9, "asymmetry": 0.78, "Vzz_axis": "at 68° to its shortest bond (to Zr)", "isotope": "17O", "quadrupole_coupling_size_MHz": 1.18, "highest_NQR_line_MHz": 0.323}, "O9": {"Vzz_1e21_V_per_m2": 14.0, "asymmetry": 0.23, "Vzz_axis": "towards a neighbouring O", "isotope": "17O", "quadrupole_coupling_size_MHz": 8.68, "highest_NQR_line_MHz": 2.58}, "O10": {"Vzz_1e21_V_per_m2": -1.24, "asymmetry": 0.69, "Vzz_axis": "at 74° to its shortest bond (to Zr)", "isotope": "17O", "quadrupole_coupling_size_MHz": 0.77, "highest_NQR_line_MHz": 0.214}, "O11": {"Vzz_1e21_V_per_m2": -0.65, "asymmetry": 0.85, "Vzz_axis": "at 43° to its shortest bond (to Zr)", "isotope": "17O", "quadrupole_coupling_size_MHz": 0.4, "highest_NQR_line_MHz": 0.109}, "O12": {"Vzz_1e21_V_per_m2": 1.6, "asymmetry": 0.6, "Vzz_axis": "at 83° to its shortest bond (to Zr)", "isotope": "17O", "quadrupole_coupling_size_MHz": 0.99, "highest_NQR_line_MHz": 0.28}, "O13": {"Vzz_1e21_V_per_m2": -0.86, "asymmetry": 0.98, "isotope": "17O", "quadrupole_coupling_size_MHz": 0.534, "highest_NQR_line_MHz": 0.142}, "O14": {"Vzz_1e21_V_per_m2": -1.22, "asymmetry": 0.8, "Vzz_axis": "at 76° to its shortest bond (to Zr)", "isotope": "17O", "quadrupole_coupling_size_MHz": 0.753, "highest_NQR_line_MHz": 0.206}, "O15": {"Vzz_1e21_V_per_m2": 1.14, "asymmetry": 0.18, "Vzz_axis": "at 66° to its shortest bond (to Zr)", "isotope": "17O", "quadrupole_coupling_size_MHz": 0.708, "highest_NQR_line_MHz": 0.211}, "O16": {"Vzz_1e21_V_per_m2": -2.8, "asymmetry": 0.67, "Vzz_axis": "towards a neighbouring Y", "isotope": "17O", "quadrupole_coupling_size_MHz": 1.73, "highest_NQR_line_MHz": 0.483}, "O17": {"Vzz_1e21_V_per_m2": 1.15, "asymmetry": 0.91, "Vzz_axis": "at 59° to its shortest bond (to Zr)", "isotope": "17O", "quadrupole_coupling_size_MHz": 0.71, "highest_NQR_line_MHz": 0.19}, "O18": {"Vzz_1e21_V_per_m2": -0.87, "asymmetry": 0.2, "Vzz_axis": "at 70° to its shortest bond (to Zr)", "isotope": "17O", "quadrupole_coupling_size_MHz": 0.537, "highest_NQR_line_MHz": 0.16}, "O19": {"Vzz_1e21_V_per_m2": -1.96, "asymmetry": 0.63, "Vzz_axis": "at 52° to its shortest bond (to Zr)", "isotope": "17O", "quadrupole_coupling_size_MHz": 1.21, "highest_NQR_line_MHz": 0.341}, "O20": {"Vzz_1e21_V_per_m2": -1.67, "asymmetry": 0.65, "Vzz_axis": "towards a neighbouring Y", "isotope": "17O", "quadrupole_coupling_size_MHz": 1.03, "highest_NQR_line_MHz": 0.29}}}, "ground_state": {"method": "r²SCAN", "program": "dft", "energy_above_hull_meV_per_atom": 70, "magnetic_order": "ferromagnetic", "kind_of_order_is_decided_in_this_method": false}, "notes_on_the_results": {"notes": ["By Löwdin's projections, O16's p orbital along the axis of Vzz holds 1.70 electrons, and the two across it 1.66 each on average; O3's p orbital along the axis of Vzz holds 1.46 electrons, and the two across it 1.69 each on average; O9's p orbital along the axis of Vzz holds 1.34 electrons, and the two across it 1.72 each on average. These counts move charge from anions to cations, so they compare only between sites with like neighbours, and to about 0.03 electron. In our tests such counts followed large changes of a gradient, but not always those of about 10%.", "Where the asymmetry is near 1, Vzz's sign and axis say little.", "The remaining notes are on the crystal's structure and ground state.", "The crystal's relaxation moved far from the starting structure.", "The magnetic order is undecided, since the lowest states are too close to rank with confidence."]}, "run_times": {"this_property": ["r²SCAN single point with electric field gradients (30 atoms, 120 k-points, spin-polarised): 81 s on 16 vCPUs (AMD EPYC).", "r²SCAN single point (30 atoms, 120 k-points, spin-polarised): 1.8 min on 16 vCPUs (AMD EPYC).", "Together these used 51 vCPU-minutes."]}}